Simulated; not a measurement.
{"formula": "NaOsO4", "space_group": "I4_1/a", "property": "electric field gradients and quadrupole couplings", "method": {"name": "r²SCAN", "program": "dft", "known_error": "These runs use the DFT code's usual PAW data, as the ground state did."}, "notes": ["The gradients are for atoms at rest. Vzz is the tensor's principal value of largest size. A coupling is the size of eQVzz/h, for the isotope's tabulated quadrupole moment Q (Stone, IAEA, INDC(NDS)-0833, 2021).", "Spin–orbit coupling is left out, which can move the gradients at and beside Os. In our tests it moved some heavy elements' by next to nothing, and Bi's in Bi₂Se₃ by over half.", "We haven't compared a gradient at Os with measurement, so the known error doesn't cover it.", "The gradients are those of the magnetic state, whose order, uneven filling of the orbitals or slight distortion can give a site a gradient or an asymmetry that the structure's symmetry forbids. Where it makes a site's atoms differ, the largest is given. An NQR line leaves out the hyperfine field of that order, which would split it.", "The gradient at Os depends on how its open d shell is filled, which spin–orbit coupling, left out here, can change. In our tests on four salts of Fe with nearly degenerate d orbitals, the splittings were mostly 1.6 to 3 times too large.", "The remaining notes are on the crystal's structure and ground state.", "r²SCAN can choose the wrong magnetic order, or give one to a crystal that really has none."], "caution": "The crystal's structure or ground state is in some doubt; see the notes after the results.", "structure": {"origin_choice": 2, "cell": {"a": 5.262, "c": 11.786}, "sites": [["Na", "4a", 0, 0.25, 0.125], ["Os", "4b", 0, 0.25, 0.625], ["O", "16f", 0.1545, 0.01, 0.7001]], "relaxed_in": "r²SCAN", "starting_structure": "a calculated one, made by putting other elements into a structure from the Materials Project or the Crystallography Open Database and relaxing it with the learned potential PET-OMat"}, "values": {"sites": {"Na": {"Vzz_1e21_V_per_m2": 0.25, "asymmetry": 0.0, "isotope": "23Na", "quadrupole_coupling_size_MHz": 0.626, "highest_NQR_line_MHz": 0.313}, "Os": {"Vzz_1e21_V_per_m2": -9.67, "asymmetry": 0.0, "Vzz_axis": "along c", "isotope": "189Os", "quadrupole_coupling_size_MHz": 201, "highest_NQR_line_MHz": 101}, "O": {"Vzz_1e21_V_per_m2": 7.07, "asymmetry": 0.79, "isotope": "17O", "quadrupole_coupling_size_MHz": 4.37, "highest_NQR_line_MHz": 1.2}}}, "ground_state": {"method": "r²SCAN", "program": "dft", "energy_above_hull_meV_per_atom": 0, "magnetic_order": "antiferromagnetic"}, "notes_on_the_results": {"notes": ["By Löwdin's projections in the DFT code, Os's d orbitals hold 5.52 electrons, and dxy + dx²−y² − (dxz + dyz)/2 − dz² is −0.36, with z along the axis of Vzz. These counts move charge from anions to cations, so they compare only between sites with like neighbours, and to about 0.03 electron. A positive imbalance makes Vzz more positive, but uneven p orbitals, which aren't counted, often outweigh it.", "The remaining notes are on the crystal's structure and ground state.", "In r²SCAN, a gap as narrow as this crystal's is often half the real one, or less."]}, "run_times": {"this_property": ["r²SCAN single point with electric field gradients (12 atoms, 245 k-points, spin-polarised): 35 s on 4 vCPUs (Intel Xeon).", "r²SCAN single point (12 atoms, 245 k-points, spin-polarised): 59 s on 4 vCPUs (Intel Xeon).", "Together these used 6.3 vCPU-minutes."]}}